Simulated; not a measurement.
{"formula": "K3SrAm2O6", "space_group": "C2/m", "property": "electric field gradients and quadrupole couplings", "method": {"name": "r²SCAN", "program": "dft", "known_error": "In our tests on 74 crystals, none a known magnet or with a U, 83 quadrupole couplings lay typically 10% from the measured ones, but small ones can be far off, and in four salts with nearly degenerate d orbitals Fe's Mössbauer splittings were mostly 1.6 to 3 times too large."}, "notes": ["The gradients are for atoms at rest. Vzz is the tensor's principal value of largest size. A coupling is the size of eQVzz/h, for the isotope's tabulated quadrupole moment Q (Stone, IAEA, INDC(NDS)-0833, 2021). A site's number counts its element's sites in the structure's order.", "Spin–orbit coupling is left out, which can move the gradients at and beside Am. In our tests it moved some heavy elements' by next to nothing, and Bi's in Bi₂Se₃ by over half.", "The gradients are those of the magnetic state, whose order, uneven filling of the orbitals or slight distortion can give a site a gradient or an asymmetry that the structure's symmetry forbids. Where it makes a site's atoms differ, the largest is given. An NQR line leaves out the hyperfine field of that order, which would split it.", "The remaining notes are on the crystal's structure and ground state.", "Nearly all the compounds of Am from which the hull is built are copies of like elements' compounds, so a missing competing phase is likelier than usual.", "A partly filled 5f shell has several states in r²SCAN, and a calculation can end in one that is up to 0.1 eV per atom above the lowest, with another gap and another ranking of the magnetic orders. In our tests against measurement, r²SCAN bound trivalent americium too weakly, by about 0.8 eV for each Am atom, and tetravalent by 0.4. So it can make americium divalent where it really isn't.", "r²SCAN can give a metal moments that are too large, or that the real one lacks, and can choose the wrong order."], "caution": "Some of these results are doubtful; see the notes after them.", "values": {"sites": {"K1": {"Vzz_1e21_V_per_m2": -3.3, "asymmetry": 0.23, "Vzz_axis": "along c", "isotope": "39K", "quadrupole_coupling_size_MHz": 4.81, "highest_NQR_line_MHz": 2.43}, "K2": {"Vzz_1e21_V_per_m2": -3.23, "asymmetry": 0.05, "Vzz_axis": "at 40° to its shortest bond (to O)", "isotope": "39K", "quadrupole_coupling_size_MHz": 4.7, "highest_NQR_line_MHz": 2.35}, "Sr": {"Vzz_1e21_V_per_m2": 9.81, "asymmetry": 0.19, "isotope": "87Sr", "quadrupole_coupling_size_MHz": 72.4, "highest_NQR_line_MHz": 12.0}, "Am": {"Vzz_1e21_V_per_m2": null}, "O1": {"Vzz_1e21_V_per_m2": -1.78, "asymmetry": 0.54, "isotope": "17O", "quadrupole_coupling_size_MHz": 1.1, "highest_NQR_line_MHz": 0.315}, "O2": {"Vzz_1e21_V_per_m2": 1.41, "asymmetry": 0.9, "isotope": "17O", "quadrupole_coupling_size_MHz": 0.871, "highest_NQR_line_MHz": 0.234}}}, "structure": {"cell": {"a": 6.284, "b": 10.715, "c": 6.531, "beta": 109.24}, "sites": [["K", "2a", 0, 0, 0], ["K", "4g", 0, 0.3362, 0], ["Sr", "2d", 0, 0.5, 0.5], ["Am", "4h", 0, 0.1676, 0.5], ["O", "4i", 0.2038, 0, 0.6863], ["O", "8j", 0.2375, 0.3189, 0.6921]], "relaxed_in": "r²SCAN", "starting_structure": "a guess, made by putting other elements into another crystal's structure, with its cell estimated from like compounds, by learned potentials and a fit to DFT's volumes"}, "ground_state": {"method": "r²SCAN", "program": "dft", "energy_above_hull_meV_per_atom": 0, "magnetic_order": "ferromagnetic", "kind_of_order_is_decided_in_this_method": false}, "notes_on_the_results": {"notes": ["In 10²¹ V/m², Vzz comes out as +42.0 (asymmetry 0.14) at Am. That isn't given as a value, since the f shell may be partly filled, and this calculation can't be relied on for which of its orbitals are filled.", "At Sr, O1 and O2, a coarser mesh of k-points may change the gradient by up to a quarter, or by 0.04 × 10²¹ V/m² where it is small.", "Where the asymmetry is near 1, Vzz's sign and axis say little.", "The remaining notes are on the crystal's structure and ground state.", "The ground state's moments on americium are the spins alone, without the orbital moments that spin–orbit coupling brings. The real moments on americium, and their order, may be quite different, or they may vanish.", "The magnetic order is undecided, since the lowest states are too close to rank with confidence.", "r²SCAN puts the filled 5f levels of americium too high and the empty ones too low, which can close a gap, and then makes its magnetic order unreliable. Such salts are usually insulators, so the real crystal may well have a gap.", "Spin–orbit coupling takes the ground state's density of states at the Fermi level from 0.08 to 0.11 per eV per atom."]}, "run_times": {"this_property": ["r²SCAN single point with electric field gradients, 2 runs (12 atoms, spin-polarised): 43 s (864 k-points) and 84 s (448 k-points) on 16 vCPUs."]}}